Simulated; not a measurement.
{"formula": "SrPbO3", "space_group": "Pnma", "property": "relaxed structure and ground state", "method": {"name": "LAK", "program": "VASP 6.6.1", "in_general": "The crystal is relaxed with density functional theory in VASP, a plane-wave PAW code, using LAK, a meta-GGA functional, with spin. DFT starts from a learned potential's guess (PET-MAD or PET-OMat) where that lies near the starting structure, and from the starting structure too where the guess goes far. A few collinear magnetic orders are tried wherever a moment survives, and the relaxation keeps the starting symmetry unless such an order lowers it. All this is at 0 K, for perfectly ordered crystals, without zero-point energy, spin–orbit coupling, a Hubbard U or long-range dispersion forces. VASP gives the energies, forces and stresses, and our own optimiser moves the atoms and the cell, with the stress corrected for the finite cutoff."}, "values": {"volume_Å3_per_atom": 15.25, "density_g_per_cm3": 7.46, "formation_energy_eV_per_atom": -1.9, "band_gap_eV": 1.02, "least_direct_gap_eV": 1.02, "magnetic_order": "none"}, "structure": {"cell": {"a": 6.092, "b": 8.437, "c": 5.935}, "sites": [["Sr", "4c", 0.0505, 0.25, 0.4872], ["Pb", "4a", 0, 0, 0], ["O", "4c", 0.4615, 0.25, 0.5991], ["O", "8d", 0.2044, 0.552, 0.7008]], "relaxed_in": "LAK", "starting_structure": "a measured one from the Crystallography Open Database", "before_relaxation": {"space_group": "Pnma", "cell": {"a": 5.964, "b": 8.32, "c": 5.86}, "sites": [["Sr", "4c", 0.0453, 0.25, 0.4879], ["Pb", "4a", 0, 0, 0], ["O", "4c", 0.4654, 0.25, 0.6129], ["O", "8d", 0.204, 0.553, 0.7046]]}}, "measured": ["Measured at an unlisted temperature: a = 5.964 Å, b = 8.320 Å and c = 5.860 Å (Zeitschrift für Naturforschung B 30, 277, 1975; COD 2002889). The relaxed volume is 4.9% larger. In the measured cell, the relaxed fractional coordinates put every atom within 0.09 Å of its measured place."], "notes_on_the_results": {"notes": ["Relaxed SrPbO₃: space group Pnma, 20 atoms in the primitive cell, 15.25 Å³ per atom, 7.46 g/cm³", "Neighbours: Sr has 8 O at 2.51 to 3.00 Å [1 more O at 3.52 Å]. Pb has 6 O (4 at 2.20 and 2 at 2.21 Å) [PbO₆ octahedron]. O1 has 2 Pb at 2.20 Å (147° apart) and 2 Sr at 2.51 and 2.59 Å. O2 has 2 Pb at 2.20 and 2.21 Å (149° apart) and 3 Sr (1 at 2.54, 1 at 2.81 and 1 at 3.00 Å). The shortest Sr–Pb distance is 3.46 Å.", "Formation energy: −1.900 eV per atom, from fcc Sr (space group Fm-3m), fcc Pb (space group Fm-3m) and O₂ molecules.", "Magnetism: no moments survive from a start with parallel spins.", "Band gap (LAK): 1.02 eV, direct, at Γ."]}, "run_times": {"this_calculation": ["VASP, LAK single point (20 atoms, 3×3×3 k-mesh, spin-polarised, light settings): 7.1 min on 4 vCPUs (AMD EPYC).", "VASP, LAK single point (20 atoms, 72 k-points): 4.4 min on 16 vCPUs (AMD EPYC).", "The learned potential PET-OMat, finite-difference Hessian to precondition DFT's relaxation (20 atoms): 12 s on 4 vCPUs (AMD EPYC).", "VASP, LAK relaxation (20 atoms, 3×3×3 k-mesh, 4 steps): 6.3 min on 16 vCPUs (AMD EPYC).", "VASP, LAK single point with band energies (20 atoms, 36 k-points, bands at 96 k-points): 11 min on 16 vCPUs (AMD EPYC).", "Together these used 6.4 vCPU-hours."]}}